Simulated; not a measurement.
{"formula": "ZrTaCr", "space_group": "Imma", "property": "barrier to an atom's migration", "of": {"atom": "Cr", "mechanism": "vacancy", "path": "the easiest"}, "method": {"name": "a search for hops in the learned potential PET-OMat, which gave no path to be calculated in r²SCAN", "program": "UPET 0.3.1 and ASE 3.30", "known_error": "For vacancies in eight pure metals in our tests, plain r²SCAN missed measured barriers by 0.12 eV on average."}, "notes": ["Within one search, any second potential only recalculates the energies, with no atom moved, and its figures aren't given here.", "The values leave out spin–orbit coupling.", "The remaining notes are on the crystal's structure and ground state.", "r²SCAN puts the magnetic metals Cr, Fe and Co too low in energy beside many of their compounds, so one that has been made can seem unstable, most of all where that element is among its competing phases.", "r²SCAN can give a metal moments that are too large, or that the real one lacks, and can choose the wrong order."], "structure": {"cell": {"a": 5.283, "b": 5.545, "c": 7.52}, "sites": [["Zr", "4e", 0, 0.25, 0.6252], ["Ta", "4a", 0, 0, 0], ["Cr", "4c", 0.25, 0.25, 0.25]], "relaxed_in": "r²SCAN", "starting_structure": "a guess, made by putting other elements into a known structure and scaling its cell"}, "values": {"barrier_eV": null}, "ground_state": {"method": "r²SCAN", "program": "dft", "energy_above_hull_meV_per_atom": 81, "magnetic_order": "antiferromagnetic"}, "notes_on_the_results": {"notes": ["No barrier is given, since in the learned potential PET-OMat an atom of Ta leaves its own site and fills the vacancy, which is then no longer one of Cr.", "The search ran in the learned potential PET-OMat, in a supercell of 48 atoms that repeats every 10.6 Å, with the crystal's lattice held. The vacancy and its saddles were then relaxed again in a cell of 288 atoms (18.4 Å), whose energies are given.", "Energies are counted from the vacancy's lowest form. The lowest hops are one of 2.64 Å along a, with its saddle at 1.03 eV; one of 5.37 Å along ⟨111⟩, at 3.89 eV in the smaller cell; another of 5.37 Å along ⟨111⟩, at 4.38 eV; one of 4.67 Å along ⟨011⟩, at 4.60 eV. A saddle that is given only for the smaller cell couldn't be followed into the larger. Of 6 candidate hops, 4 were followed to a saddle. The search dropped 2 of the 6 beforehand, for lying over about 5 eV halfway or for sliding to another resting place.", "As the potential relaxes them, without DFT, the hops that it followed to a saddle cross the crystal along a at 1.03 eV, which fails a check and may be far off. That figure doesn't count as a value. Every barrier, place, length and energy here, but the perfect crystal's, comes from structures that the learned potential relaxed and DFT didn't."]}, "run_times": {"this_property": ["The learned potential PET-OMat, relaxations and nudged elastic bands for a vacancy's hops, then single points of the smaller cell in MACE-MPA-0 (47 atoms, at least 4 paths, minima and saddles relaxed again with 287 atoms): 55 min on 16 vCPUs (AMD EPYC)."]}}